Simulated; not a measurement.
{"formula": "Tl2MgUSe4", "space_group": "P2/m", "property": "relaxed structure and formation energy", "method": {"name": "r²SCAN+rVV10", "program": "dft", "known_error": "On compounds of Pa to Cm in our tests, with or without rVV10, it missed over 50 measured formation enthalpies by 0.07 to 0.08 eV per atom and 147 volumes by 2.2% on average. Its competing phases and elements may have used any of our builds. Put on one zero, their energies agreed within 0.13 meV per atom in nine of ten, but about one magnetic run in fifty ended in another state."}, "notes": ["A learned potential took the relaxation's first steps, and DFT finished it. No distortion of lower symmetry was looked for, except any that an order of spins or orbitals brings, so the crystal may be unstable against one.", "The values with spin–orbit coupling rest on a further run, with no atom moved and the spins started along c. All the others leave it out. With Pa to Cm we haven't tested the coupling's effect on the formation energy against measurement, and it can differ much between functionals and between programs.", "The hull is built from a list of measured and predicted phases of these elements, in the same method. Most of those were relaxed by a learned potential and then loosely by DFT, which in a few left the potential's cell as it was.", "In our tests the cohesive energies of Th to Cm missed by up to 1 eV per atom.", "Without spin–orbit coupling, which lowers free atoms of Tl, Pb, Bi and Po, the cohesive energy is too high.", "A label such as Tl1 counts that element's sites, in the structure's order.", "Our list of phases has no other structure of this formula, so none was compared.", "A partly filled 5f shell has several states in r²SCAN, and a calculation can end in one that is up to 0.1 eV per atom above the lowest, with another gap and another ranking of the magnetic orders.", "The moments on uranium are the spins alone, without the orbital moment, which opposes the spin and is usually as large or larger. The real moments on uranium, and their order, may be quite different, or they may vanish.", "Uranium has no stable isotope, so this crystal is radioactive.", "Its gap is called direct or indirect in the zone of the magnetic cell, which is twice as large as the crystal's primitive cell and folds its bands. r²SCAN puts the filled 5f levels of uranium too high and the empty ones too low, so the real gap may be much wider than r²SCAN's.", "With spin–orbit coupling a gap in r²SCAN+rVV10 is usually too narrow, so it needn't be nearer the real one than the gap without.", "r²SCAN+rVV10 can choose the wrong magnetic order, or give one to a crystal that really has none."], "values": {"formation_energy_eV_per_atom": -1.123, "energy_above_hull_meV_per_atom": 18, "cohesive_energy_eV_per_atom": 4.04, "band_gap_eV": 0.48, "gap_is_direct": false, "least_direct_gap_eV": 0.68, "density_g_per_cm3": 7.42, "volume_Å3_per_atom": 27.59, "magnetic_order": "antiferromagnetic", "kind_of_order_is_decided_in_this_method": true, "net_moment_μB_per_formula_unit": 0.0, "formation_energy_with_spin_orbit_eV_per_atom": -1.087, "band_gap_with_spin_orbit_eV": 0.0, "dimensions_of_bonding": 3, "is_polar": false, "nearest_neighbours_Å": {"Mg–Se": 2.79, "U–Se": 2.79, "Tl–Se": 3.26}, "neighbours": {"Tl1": "6 Se (4 at 3.26 and 2 at 3.29 Å) [TlSe₆ octahedron, angles 75 to 105°]", "Tl2": "6 Se (2 at 3.27 and 4 at 3.32 Å) [TlSe₆ octahedron, angles 76 to 104°]", "Mg": "6 Se (2 at 2.79 and 4 at 2.80 Å) [MgSe₆ octahedron, angles 85 to 95°]", "U": "6 Se (2 at 2.79 and 4 at 2.86 Å) [USe₆ octahedron]", "Se1": "1 U at 2.79 Å, 2 Mg at 2.80 Å and 3 Tl (1 at 3.29 and 2 at 3.32 Å)", "Se2": "1 Mg at 2.79 Å, 2 U at 2.86 Å and 3 Tl (2 at 3.26 and 1 at 3.27 Å)"}, "lowest_mixture_of_other_formulas": [{"formula": "Tl2USe3", "space_group": "Fddd", "share_of_atoms": 0.75, "formation_energy_eV_per_atom": -1.031, "structure_is_from": "Alexandria"}, {"formula": "MgSe", "space_group": "Fm-3m", "share_of_atoms": 0.25, "formation_energy_eV_per_atom": -1.473, "structure_is_from": "the Materials Project"}], "energy_above_that_mixture_meV_per_atom": 18}, "structure": {"cell": {"a": 6.926, "b": 4.141, "c": 8.058, "beta": 107.24}, "sites": [["Tl", "1a", 0, 0, 0], ["Tl", "1e", 0.5, 0.5, 0], ["Mg", "1f", 0, 0.5, 0.5], ["U", "1g", 0.5, 0, 0.5], ["Se", "2m", 0.2298, 0, 0.6969], ["Se", "2n", 0.2601, 0.5, 0.2935]], "relaxed_in": "r²SCAN+rVV10", "before_relaxation": {"source": "a calculated one from the Alexandria database", "space_group": "P2/m", "cell": {"a": 7.026, "b": 4.134, "c": 8.156, "beta": 107.2}, "sites": [["Tl", "1a", 0, 0, 0], ["Tl", "1e", 0.5, 0.5, 0], ["Mg", "1f", 0, 0.5, 0.5], ["U", "1g", 0.5, 0, 0.5], ["Se", "2m", 0.229, 0, 0.6938], ["Se", "2n", 0.2655, 0.5, 0.2957]]}}, "notes_on_the_results": {"notes": ["Through its 6 Se, Tl1 shares edges with 6 Tl, 4 Mg and 2 U, and corners with 6 U. Through its 6 Se, Tl2 shares edges with 6 Tl, 2 Mg and 4 U, and corners with 6 Mg. Through its 6 Se, Mg shares edges with 6 Tl, 2 Mg and 4 U, and corners with 6 Tl. Through its 6 Se, U shares edges with 6 Tl, 4 Mg and 2 U, and corners with 6 Tl.", "The formation energy is relative to hcp Tl, hcp Mg, α-U and trigonal Se.", "With spin–orbit coupling it has no gap, as the valence and conduction bands overlap by at least 0.31 eV."]}, "run_times": {"relaxation_and_ground_state": ["The learned potential PET-OMat, first guess at the structure, which DFT may not use (8 atoms): 9 s on 4 vCPUs (Intel Xeon).", "r²SCAN+rVV10 single point, 2 runs (8 atoms): 38 s (48 k-points, spin-polarised) and 39 s (200 k-points, light settings) on 4 vCPUs (Intel Xeon).", "r²SCAN+rVV10 single point, 14 runs (spin-polarised, light settings): from 13 s (8 atoms, 240 k-points) to 41 s (8 atoms, 200 k-points) on 16 vCPUs, summing to 6.2 min.", "r²SCAN+rVV10 relaxation, 4 runs (spin-polarised): from 2.3 min (8 atoms, 168 k-points, 8 steps) to 22 min (16 atoms, 48 k-points, 8 steps) on 16 vCPUs, summing to 34 min.", "r²SCAN+rVV10 relaxation (16 atoms, 192 k-points, spin-polarised, 4 steps): 7.2 min on 32 vCPUs (AMD EPYC).", "r²SCAN+rVV10 relaxation, with its SCF unconverged, 2 runs (16 atoms, spin-polarised): 4.4 min (48 k-points) and 6.7 min (192 k-points) on 16 vCPUs (Intel Xeon).", "r²SCAN+rVV10 single point with band energies, 4 runs (16 atoms, spin-polarised): from 36 s (192 k-points, bands at 53 k-points) to 2.2 min (192 k-points, bands at 114 k-points) on 16 vCPUs, summing to 4.1 min.", "r²SCAN+rVV10+SOC single point with band energies (16 atoms, 30 k-points, bands at 11 k-points): 2.0 min on 16 vCPUs (Intel Xeon).", "Together these used 19 vCPU-hours."]}}